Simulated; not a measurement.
{"subject": "A step of wet etching: the B–O bond of B(OH)₂–OSi(OH)₃, attacked in water by H₃PO₄, with 4 further water molecules", "context": "The cluster is a free molecule that stands for one site of borosilicate glass, with no lattice to hold it. The etchant is met in hot phosphoric acid. Clusters and etchants are crossed systematically, so this needn't be a workable etch, and one step's rate isn't a film's etch rate.", "cluster_smiles": "O[Si](O)(O)[O:2][B:1](O)O", "etchant_smiles": "[OH:3]P(O)(O)=O", "numbered_atoms": "1 is the centre, 2 leaves it, and 3 or an atom like it attacks. Protons on N, O, S and halogens are free to move, so the names are of the starting forms.", "total_charge": 0, "method": {"search": "A learned potential (OrbMol-v2), with a correction for the solvent that we fitted to DFT, searched at random for the complexes, intermediates and saddles, with protons passing directly or by way of the other molecules. It kept only paths on which the named etchant breaks the named bond, though a water may bind the centre too, and which leave the cluster's other bonds whole. So an attack by another of the molecules, on another bond or on a capping group may be faster. Most of that search ran on a quicker network that we taught to copy the potential, which then refined the lowest. All structures are closed shells, so no path by way of radicals, or of the solid's own electrons and holes, was searched.", "structures_and_vibrations": "B3LYP-D4 in PySCF, in a C-PCM continuum of water with SMD's radii (but at least 2 Å for metals), then converged the lowest candidates, followed each saddle downhill to both its ends by relaxations in short steps, and gave the vibrations, by differences of its forces. Its basis is def2-SVP on H to F, and def2-TZVP on heavier atoms without the main groups' f functions, with diffuse functions on N, chalcogens and halogens. Every structure, vibration and energy here is from DFT or beyond. ", "energies": "Final energies are single points by PySCF, in the def2-TZVPD basis with density fitting, in SMD's continuum of water at 25 °C, with SMD18's radii for Br and I and at least 2 Å for each metal. Elements past Kr have def2's scalar-relativistic core potentials, and there is no other relativity, no spin–orbit coupling and no counterpoise correction. The second continuum is C-PCM, with 1.2 times the van der Waals radii (1.32 Å for H, and at least 2.4 Å for metals) and no surface tensions. The values in a vacuum are on the same structures. There most ions with two or more negative charges don't bind their last electrons, which only the basis holds in. CCSD(T) is a composite estimate of its basis limit in a vacuum, with ωB97M-V's solvation energy added: Hartree–Fock in quadruple zeta, MP2's correlation extrapolated from triple and quadruple zeta (both by PySCF), and Psi4's DLPNO-CCSD(T) less its local MP2 in triple zeta, with its normal cut-offs, but for a tight one on pairs and looser ones on triples. The bases are jun-cc-pV(n+d)Z for H, B to F and Al to Cl, cc-pwCVnZ for the d block, and aug-cc-pwCVnZ less its highest diffuse shell for the heavier p block, with core potentials from Cu on. The d block's outer cores and the heavier p block's d shells are correlated, and other cores are frozen. On 14 small reactions of ours, the local approximation was 0.014 eV (0.6% of their mean size) from canonical CCSD(T) on average, and at most 0.04 eV (3%), and bound every complex a little too weakly.", "charges_and_bond_orders": "Charges, Wiberg's bond orders (both in intrinsic atomic orbitals) and frontier levels are ωB97M-V's in SMD. Atoms are numbered by their lines in that point's own structure, and angles are in degrees.", "free_energies": "A free energy adds to each method's energy the zero-point and thermal terms of a rigid rotor and harmonic oscillator, with Grimme's free-rotor entropy for soft modes, at 1 mol/L. Each state is the lowest arrangement that was found for it, with no symmetry number or entropy of conformers, so values are for one bond. Changes of conformer and of hydrogen bonds, the moves of protons away from an intermediate's centre or within the reactants' and products' complexes, and a metal's uptake of water are all taken to be fast.", "barriers_and_rates": "The barrier is the largest rise in free energy along the path, from the separate reactants, their complex, or any intermediate that is reached before that rise's top. B3LYP-D4, with estimated thermal terms, judges which minima off the path are so reached. But where such a minimum seemed deep enough to raise the barrier, and its way in lay within about 30 kJ/mol of that top, ωB97M-V at 25 °C settles it for all methods. Every method's barrier is along the path that is lowest by ωB97M-V, which needn't be its own lowest. Rates are Eyring's, with no tunnelling or recrossing. The continuum is that of pure water at 25 °C at every temperature, which is a rough stand-in for a hot or concentrated bath, and its own entropy is counted in the energy. Bringing molecules together costs a gas's entropy here, so a barrier from the separate reactants probably grows too fast with temperature, by roughly 15 kJ/mol in 100 K, and these rates give no reliable activation energy."}, "known_errors": "These calculations missed their check against measurements, in every method. On 31 measured rates of molecules in water, ωB97M-V's barriers are 13 kJ/mol (17%) off on average, which is over a hundredfold in rate. It orders 49 of 53 clearly different pairs of molecules' rates rightly, but its differences are about as far off as the measured ones are large. Against 19 etch rates of Si, Ge and their compounds, each taken as one site's barrier, it's 27 kJ/mol (30%) off, and orders only 16 of 21 clear pairs rightly, so it doesn't predict selectivities. Its 22 activation energies are 30 kJ/mol (51%) too low on average. No molecule tested an oxidation, fluoride's attack on Si, or any bond of Si or Ge but Si–O, and nothing tested HfO₂, ZrO₂, a low-k film or any III–V compound but AlN. For four reactions of fluoroborates, ωB97M-V's barriers are 16 kJ/mol (17%) off on average. In our own tests, three new searches in place of the one, with an earlier and less thorough way of following them up, moved 102 barriers by 4 kJ/mol (6%) on average, 13 of them by over 10, and by at most 26. Converging and vibrating the structures again in a triple-zeta basis on every atom moved 21 smaller cases' barriers by 1.2 kJ/mol (1.4%) on average, and by at most 4. The forces leave out the grid's response. Adding it, on a finer grid, moved 34 structures' free energies by 0.3 kJ/mol on average (0.4% of a typical barrier), and by at most 3.", "separate_reactants": {"about": "The zero of every level is the cluster alone at 1 mol/L, and the etchant together with its waters at 1 mol/L, each in the continuum.", "cluster": {"centre": "B2", "centre's_charge": 0.99, "centre's_neighbours": [{"atoms": "B2–O4", "group": "O(Si), which leaves", "length_ang": 1.375, "bond_order": 0.94, "charge": -0.89, "hydrogen_bonds_accepted": 0}, {"atoms": "B2–O1", "group": "OH", "length_ang": 1.367, "bond_order": 1.01, "charge": -0.75, "hydrogen_bonds_accepted": 0, "angle_from_the_leaving_atom": 121}, {"atoms": "B2–O3", "group": "OH", "length_ang": 1.369, "bond_order": 1.0, "charge": -0.75, "hydrogen_bonds_accepted": 0, "angle_from_the_leaving_atom": 119}], "highest_filled_eV": -11.565, "lowest_empty_eV": 0.49}, "etchant_with_its_waters": {"molecules": "H₃PO₄ + 4 H₂O", "highest_filled_eV": -11.133}}, "mechanism": "associative: the centre takes a new group, and the bond breaks afterwards", "lowest_path_found": [{"point": "the reactants' complex", "molecules": "BSiH₅O₆ + H₃PO₄ + 4 H₂O", "free_energy_at_25_C_kJ_per_mol": {"ωB97M-V": 14.8, "PBE0-D3(BJ)": 7.8, "r²SCAN-D4": 5.7, "LC-ωPBE-D3(BJ)": 14.7, "ωB97M-V in C-PCM": 10.3}, "energy_without_thermal_terms_by_ωB97M-V_kJ_per_mol": -53.2, "centre": "B6", "centre's_charge": 0.96, "centre's_neighbours": [{"atoms": "B6–O5", "group": "O(Si), which leaves", "length_ang": 1.369, "bond_order": 0.96, "charge": -0.86, "hydrogen_bonds_accepted": 0}, {"atoms": "B6–O7", "group": "OH", "length_ang": 1.363, "bond_order": 1.03, "charge": -0.75, "hydrogen_bonds_accepted": 1, "angle_from_the_leaving_atom": 124}, {"atoms": "B6–O8", "group": "OH", "length_ang": 1.38, "bond_order": 0.97, "charge": -0.72, "hydrogen_bonds_accepted": 1, "angle_from_the_leaving_atom": 116}]}, {"point": "saddle 1", "what": "Between the two ends of its descents, B6–O13 forms.", "unstable_mode_per_cm": "188i", "that_mode_mostly_changes": ["B6–O13"], "free_energy_at_25_C_kJ_per_mol": {"ωB97M-V": 35.2, "PBE0-D3(BJ)": 34.3, "r²SCAN-D4": 29.2, "LC-ωPBE-D3(BJ)": 38.2, "ωB97M-V in C-PCM": 29.5}, "energy_without_thermal_terms_by_ωB97M-V_kJ_per_mol": -38.2, "centre": "B6", "centre's_charge": 0.92, "centre's_neighbours": [{"atoms": "B6–O5", "group": "O(Si), which leaves", "length_ang": 1.393, "bond_order": 0.9, "charge": -0.88, "hydrogen_bonds_accepted": 0}, {"atoms": "B6–O7", "group": "OH", "length_ang": 1.401, "bond_order": 0.91, "charge": -0.73, "hydrogen_bonds_accepted": 1, "angle_from_the_leaving_atom": 119}, {"atoms": "B6–O8", "group": "OH", "length_ang": 1.401, "bond_order": 0.9, "charge": -0.72, "hydrogen_bonds_accepted": 1, "angle_from_the_leaving_atom": 116}, {"atoms": "B6–O13", "group": "O(P)", "length_ang": 1.985, "bond_order": 0.28, "charge": -0.96, "hydrogen_bonds_accepted": 0, "angle_from_the_leaving_atom": 96}]}, {"point": "intermediate 1", "what": "an adduct", "molecules": "BSiH₇PO₁₀⁻ + H₃O⁺ + 3 H₂O", "free_energy_at_25_C_kJ_per_mol": {"ωB97M-V": 29.7, "PBE0-D3(BJ)": 23.2, "r²SCAN-D4": 19.8, "LC-ωPBE-D3(BJ)": 25.2, "ωB97M-V in C-PCM": 33.3}, "energy_without_thermal_terms_by_ωB97M-V_kJ_per_mol": -46.4, "centre": "B6", "centre's_charge": 0.87, "centre's_neighbours": [{"atoms": "B6–O5", "group": "O(Si), which leaves", "length_ang": 1.449, "bond_order": 0.81, "charge": -0.9, "hydrogen_bonds_accepted": 0}, {"atoms": "B6–O7", "group": "OH", "length_ang": 1.466, "bond_order": 0.78, "charge": -0.73, "hydrogen_bonds_accepted": 1, "angle_from_the_leaving_atom": 111}, {"atoms": "B6–O8", "group": "OH", "length_ang": 1.45, "bond_order": 0.81, "charge": -0.76, "hydrogen_bonds_accepted": 1, "angle_from_the_leaving_atom": 114}, {"atoms": "B6–O9", "group": "O(P)", "length_ang": 1.552, "bond_order": 0.63, "charge": -0.89, "hydrogen_bonds_accepted": 0, "angle_from_the_leaving_atom": 107}]}, {"point": "saddle 2", "what": "Between the two ends of its descents, H23 moves from O17 to O5.", "unstable_mode_per_cm": "552i", "that_mode_mostly_changes": ["O5–H23", "O17–H23"], "free_energy_at_25_C_kJ_per_mol": {"ωB97M-V": 48.3, "PBE0-D3(BJ)": 43.7, "r²SCAN-D4": 37.8, "LC-ωPBE-D3(BJ)": 44.1, "ωB97M-V in C-PCM": 55.3}, "energy_without_thermal_terms_by_ωB97M-V_kJ_per_mol": -19.5, "centre": "B6", "centre's_charge": 0.89, "centre's_neighbours": [{"atoms": "B6–O5", "group": "O(Si), which leaves", "length_ang": 1.548, "bond_order": 0.61, "charge": -0.83, "hydrogen_bonds_accepted": 1}, {"atoms": "B6–O7", "group": "OH", "length_ang": 1.441, "bond_order": 0.83, "charge": -0.74, "hydrogen_bonds_accepted": 1, "angle_from_the_leaving_atom": 110}, {"atoms": "B6–O8", "group": "OH", "length_ang": 1.426, "bond_order": 0.88, "charge": -0.79, "hydrogen_bonds_accepted": 0, "angle_from_the_leaving_atom": 110}, {"atoms": "B6–O13", "group": "O(P)", "length_ang": 1.502, "bond_order": 0.7, "charge": -0.86, "hydrogen_bonds_accepted": 0, "angle_from_the_leaving_atom": 106}], "other_changing_bonds": [{"atoms": "O5–H23", "length_ang": 1.219, "bond_order": 0.39}, {"atoms": "O17–H23", "length_ang": 1.197, "bond_order": 0.43}]}, {"point": "intermediate 2", "what": "an adduct", "molecules": "BSiH₈PO₁₀ + 4 H₂O", "free_energy_at_25_C_kJ_per_mol": {"ωB97M-V": 44.7, "PBE0-D3(BJ)": 41.9, "r²SCAN-D4": 37.5, "LC-ωPBE-D3(BJ)": 41.4, "ωB97M-V in C-PCM": 48.8}, "energy_without_thermal_terms_by_ωB97M-V_kJ_per_mol": -27.3, "centre": "B6", "centre's_charge": 0.9, "centre's_neighbours": [{"atoms": "B6–O5", "group": "OH(Si), which leaves", "length_ang": 1.606, "bond_order": 0.54, "charge": -0.78, "hydrogen_bonds_accepted": 0}, {"atoms": "B6–O7", "group": "OH", "length_ang": 1.438, "bond_order": 0.83, "charge": -0.73, "hydrogen_bonds_accepted": 2, "angle_from_the_leaving_atom": 107}, {"atoms": "B6–O8", "group": "OH", "length_ang": 1.414, "bond_order": 0.91, "charge": -0.78, "hydrogen_bonds_accepted": 0, "angle_from_the_leaving_atom": 109}, {"atoms": "B6–O13", "group": "O(P)", "length_ang": 1.48, "bond_order": 0.73, "charge": -0.85, "hydrogen_bonds_accepted": 0, "angle_from_the_leaving_atom": 104}]}, {"point": "saddle 3", "what": "Between the two ends of its descents, B6–O5 breaks.", "unstable_mode_per_cm": "168i", "that_mode_mostly_changes": ["O5–B6"], "free_energy_at_25_C_kJ_per_mol": {"ωB97M-V": 51.5, "PBE0-D3(BJ)": 51.6, "r²SCAN-D4": 46.8, "LC-ωPBE-D3(BJ)": 53.5, "ωB97M-V in C-PCM": 54.8}, "energy_without_thermal_terms_by_ωB97M-V_kJ_per_mol": -19.5, "centre": "B6", "centre's_charge": 0.93, "centre's_neighbours": [{"atoms": "B6–O5", "group": "OH(Si), which leaves", "length_ang": 1.987, "bond_order": 0.27, "charge": -0.84, "hydrogen_bonds_accepted": 0}, {"atoms": "B6–O7", "group": "OH", "length_ang": 1.389, "bond_order": 0.93, "charge": -0.72, "hydrogen_bonds_accepted": 1, "angle_from_the_leaving_atom": 101}, {"atoms": "B6–O8", "group": "OH", "length_ang": 1.381, "bond_order": 0.98, "charge": -0.75, "hydrogen_bonds_accepted": 0, "angle_from_the_leaving_atom": 101}, {"atoms": "B6–O13", "group": "O(P)", "length_ang": 1.427, "bond_order": 0.82, "charge": -0.83, "hydrogen_bonds_accepted": 0, "angle_from_the_leaving_atom": 98}]}, {"point": "the products' complex", "molecules": "BH₄PO₆ + SiH₄O₄ + 4 H₂O", "free_energy_at_25_C_kJ_per_mol": {"ωB97M-V": 30.8, "PBE0-D3(BJ)": 31.1, "r²SCAN-D4": 26.9, "LC-ωPBE-D3(BJ)": 34.7, "ωB97M-V in C-PCM": 36.0}, "energy_without_thermal_terms_by_ωB97M-V_kJ_per_mol": -36.9, "centre": "B6", "centre's_charge": 0.95, "centre's_neighbours": [{"atoms": "B6–O5", "group": "OH(Si), which leaves", "length_ang": 2.947, "bond_order": 0.03, "charge": -0.92, "hydrogen_bonds_accepted": 0}, {"atoms": "B6–O7", "group": "OH", "length_ang": 1.363, "bond_order": 1.03, "charge": -0.73, "hydrogen_bonds_accepted": 0}, {"atoms": "B6–O8", "group": "OH", "length_ang": 1.353, "bond_order": 1.06, "charge": -0.75, "hydrogen_bonds_accepted": 0}, {"atoms": "B6–O13", "group": "O(P)", "length_ang": 1.399, "bond_order": 0.86, "charge": -0.83, "hydrogen_bonds_accepted": 0}]}], "barrier": {"at_25_C_kJ_per_mol": {"ωB97M-V": 51.5, "PBE0-D3(BJ)": 51.6, "r²SCAN-D4": 46.8, "LC-ωPBE-D3(BJ)": 53.5, "ωB97M-V in C-PCM": 55.3}, "range_over_the_methods_kJ_per_mol": 8.5, "that_range_as_percent_of_ωB97M-V's_barrier": 17, "by_ωB97M-V_it_runs": "from the separate reactants to saddle 3", "its_parts_by_ωB97M-V_kJ_per_mol": {"energy_in_a_vacuum": -74.2, "the_continuum": 54.7, "zero_point_energy": 9.7, "thermal_enthalpy": -3.3, "minus_T_times_entropy": 64.7}, "the_same_rise_by_the_structures'_B3LYP-D4_kJ_per_mol": 40.9}, "rates": [{"celsius": 25, "barrier_by_ωB97M-V_kJ_per_mol": 51.5, "log10_of_the_rate_per_second_with_1_mol_per_L_of_etchant": {"ωB97M-V": 3.8, "PBE0-D3(BJ)": 3.7, "r²SCAN-D4": 4.6, "LC-ωPBE-D3(BJ)": 3.4, "ωB97M-V in C-PCM": 3.1}, "log10_of_the_dilute_rate_constant_from_the_separate_reactants_by_ωB97M-V_L_per_mol_s": 3.8}, {"celsius": 80, "barrier_by_ωB97M-V_kJ_per_mol": 63.3, "log10_of_the_rate_per_second_with_1_mol_per_L_of_etchant": {"ωB97M-V": 3.5, "PBE0-D3(BJ)": 3.5, "r²SCAN-D4": 4.2, "LC-ωPBE-D3(BJ)": 3.2, "ωB97M-V in C-PCM": 2.8}}, {"celsius": 160, "barrier_by_ωB97M-V_kJ_per_mol": 80.5, "log10_of_the_rate_per_second_with_1_mol_per_L_of_etchant": {"ωB97M-V": 3.3, "PBE0-D3(BJ)": 3.2, "r²SCAN-D4": 3.8, "LC-ωPBE-D3(BJ)": 3.0, "ωB97M-V in C-PCM": 2.6}}], "another_path": {"mechanism": "associative: the centre takes a new group, and the bond breaks afterwards", "points": ["the reactants' complex", "saddle 1", "intermediate 1", {"point": "saddle 4", "what": "Between the two ends of its descents, B6–O5 breaks and H23 moves from O17 to O5.", "unstable_mode_per_cm": "192i", "that_mode_mostly_changes": ["O5–B6"], "free_energy_at_25_C_kJ_per_mol": {"ωB97M-V": 57.3, "PBE0-D3(BJ)": 57.2, "r²SCAN-D4": 52.9, "LC-ωPBE-D3(BJ)": 59.7, "ωB97M-V in C-PCM": 61.4}, "energy_without_thermal_terms_by_ωB97M-V_kJ_per_mol": -16.5, "centre": "B6", "centre's_charge": 0.91, "centre's_neighbours": [{"atoms": "B6–O5", "group": "OH(Si), which leaves", "length_ang": 1.934, "bond_order": 0.31, "charge": -0.83, "hydrogen_bonds_accepted": 0}, {"atoms": "B6–O7", "group": "OH", "length_ang": 1.408, "bond_order": 0.89, "charge": -0.72, "hydrogen_bonds_accepted": 2, "angle_from_the_leaving_atom": 102}, {"atoms": "B6–O8", "group": "OH", "length_ang": 1.375, "bond_order": 1.0, "charge": -0.77, "hydrogen_bonds_accepted": 0, "angle_from_the_leaving_atom": 102}, {"atoms": "B6–O13", "group": "O(P)", "length_ang": 1.433, "bond_order": 0.81, "charge": -0.84, "hydrogen_bonds_accepted": 0, "angle_from_the_leaving_atom": 99}], "other_changing_bonds": [{"atoms": "O5–H23", "length_ang": 1.025, "bond_order": 0.65}, {"atoms": "O17–H23", "length_ang": 1.549, "bond_order": 0.18}]}, "the products' complex"], "barrier_at_25_C_kJ_per_mol": {"ωB97M-V": 57.3, "PBE0-D3(BJ)": 57.2, "r²SCAN-D4": 52.9, "LC-ωPBE-D3(BJ)": 59.7, "ωB97M-V in C-PCM": 61.4}}, "other_minima": [{"point": "intermediate 3", "what": "an adduct", "molecules": "BSiH₈PO₁₀ + 4 H₂O", "free_energy_at_25_C_kJ_per_mol": {"ωB97M-V": 15.2, "PBE0-D3(BJ)": 14.7, "r²SCAN-D4": 11.0, "LC-ωPBE-D3(BJ)": 13.7, "ωB97M-V in C-PCM": 18.5}, "energy_without_thermal_terms_by_ωB97M-V_kJ_per_mol": -61.2, "centre": "B6", "centre's_charge": 0.87, "centre's_neighbours": [{"atoms": "B6–O5", "group": "O(Si), which leaves", "length_ang": 1.429, "bond_order": 0.84, "charge": -0.89, "hydrogen_bonds_accepted": 0}, {"atoms": "B6–O7", "group": "OH₂", "length_ang": 1.54, "bond_order": 0.63, "charge": -0.61, "hydrogen_bonds_accepted": 0, "angle_from_the_leaving_atom": 107}, {"atoms": "B6–O8", "group": "OH", "length_ang": 1.434, "bond_order": 0.86, "charge": -0.75, "hydrogen_bonds_accepted": 1, "angle_from_the_leaving_atom": 111}, {"atoms": "B6–O13", "group": "O(P)", "length_ang": 1.503, "bond_order": 0.69, "charge": -0.87, "hydrogen_bonds_accepted": 0, "angle_from_the_leaving_atom": 108}]}], "net_reaction": {"about": "That bond's reaction with the neutral reagent, between separate molecules in the continuum with no explicit water, each at 1 mol/L but for water, which is pure. Against eight measured equilibria, ωB97M-V's net reactions are 28 kJ/mol (109%) too favourable for the four in which HF replaces a borate's OH, and 6 (47%) off on average for the rest.", "smiles": "O=P(O)(O)O + OB(O)O[Si](O)(O)O >> O=P(O)(O)OB(O)O + O[Si](O)(O)O", "free_energy_at_25_C_kJ_per_mol": {"ωB97M-V": 6.8, "PBE0-D3(BJ)": 7.2, "r²SCAN-D4": 7.4, "LC-ωPBE-D3(BJ)": 7.4, "CCSD(T)": 6.7, "ωB97M-V in C-PCM": 8.0}, "energy_without_thermal_terms_by_ωB97M-V_kJ_per_mol": 6.8}, "other_saddles_or_held_points": {"about": "These are the structures' own B3LYP-D4 energies, with no thermal terms, above the reactants' complex. None is on the paths above.", "list": [{"between": ["intermediate 3", "intermediate 1"], "is_a_saddle": true, "energy_kJ_per_mol": 11.5, "changing_bonds_ang": ["O–H 1.15", "O–H 1.28"]}, {"between": ["the reactants' complex", "intermediate 3"], "is_a_saddle": true, "energy_kJ_per_mol": 43.9, "changing_bonds_ang": ["B–O 2.12", "O–H 1.49", "O–H 1.04", "O–H 1.09", "O–H 1.37"]}, {"between": ["the products' complex", "intermediate 3"], "is_a_saddle": true, "energy_kJ_per_mol": 57.7, "changing_bonds_ang": ["O–B 2.09", "O–H 1.09", "O–H 1.36"]}]}, "starts_in_the_search": 9504, "series": ["B–OSi(OH)₃, with OH or F on the centre, in which what changes is the number of F groups on the centre", "B(OH)₂ bound to a bridge, in which what changes is the group that leaves", "B(OH)₂–OSi(OH)₃ with each etchant"], "structures_ang": {"the separate cluster": ["O 2.422 1.452 0.560", "B 1.533 0.458 0.258", "O 1.956 -0.838 0.142", "O 0.203 0.745 0.060", "Si -1.135 -0.137 -0.262", "O -1.400 -1.011 1.094", "O -0.992 -1.056 -1.603", "O -2.360 0.864 -0.652", "H 2.009 2.328 0.617", "H 2.907 -0.954 0.293", "H -2.158 -1.614 1.121", "H -0.351 -1.783 -1.606", "H -2.633 1.546 -0.021"], "the reactants' complex": ["O 0.721 -2.280 -1.731", "Si 0.244 -2.436 -0.182", "O 0.056 -4.048 -0.005", "O 1.372 -1.848 0.849", "O -1.158 -1.668 0.138", "B -2.076 -0.707 -0.193", "O -1.925 0.175 -1.222", "O -3.204 -0.660 0.600", "O 0.601 1.894 0.242", "P 1.226 1.601 -1.166", "O 2.781 1.563 -1.058", "O 0.948 2.920 -1.965", "O 0.651 0.384 -1.821", "O -1.674 3.009 -2.206", "O 0.521 0.239 2.242", "O 3.657 -0.681 -0.188", "O -1.976 -0.167 3.136", "H -0.404 0.119 2.603", "H -0.170 -4.403 0.867", "H 1.085 -1.105 1.450", "H -0.999 0.188 -1.578", "H -2.365 0.612 3.563", "H -3.821 0.043 0.343", "H 3.162 0.662 -0.732", "H -1.969 2.164 -1.814", "H -2.086 3.697 -1.657", "H -0.047 3.053 -2.104", "H 0.593 1.194 0.974", "H 1.068 0.549 2.981", "H 3.997 -1.240 -0.904", "H 2.871 -1.164 0.169", "H -2.529 -0.326 2.342", "H 0.846 -1.332 -1.973"], "saddle 1": ["O 0.413 -2.407 -1.241", "Si -0.922 -2.128 -0.356", "O -1.782 -3.510 -0.572", "O -0.531 -1.932 1.227", "O -1.859 -0.904 -0.876", "B -1.771 0.482 -0.985", "O -1.822 1.079 -2.251", "O -2.331 1.227 0.062", "O 1.101 1.289 1.666", "P 1.136 1.484 0.108", "O 2.624 1.203 -0.297", "O 0.918 3.009 -0.147", "O 0.177 0.607 -0.624", "O -0.487 3.484 -2.238", "O 2.091 -2.115 2.053", "O 2.861 -1.377 -0.395", "O -1.248 0.419 2.377", "H 2.294 -3.023 2.326", "H -2.694 -3.531 -0.247", "H -0.849 -1.129 1.710", "H -1.497 0.492 -2.949", "H -1.806 0.804 1.652", "H -2.351 2.179 -0.117", "H 2.826 0.208 -0.352", "H -1.027 2.660 -2.318", "H 0.370 3.238 -0.988", "H -1.126 4.202 -2.107", "H 0.205 1.003 2.036", "H 1.133 -2.121 1.818", "H 3.666 -1.804 -0.727", "H 2.722 -1.707 0.537", "H -1.696 0.589 3.219", "H 1.262 -1.968 -1.004"], "intermediate 1": ["O -2.901 1.308 -2.297", "Si -1.727 0.563 -1.426", "O -2.363 -0.899 -1.081", "O -0.336 0.373 -2.302", "O -1.365 1.485 -0.156", "B -0.554 1.308 1.032", "O 0.393 2.415 1.197", "O -1.328 1.235 2.256", "O 0.192 -0.045 0.890", "P 1.610 -0.452 0.438", "O 1.559 -2.001 0.184", "O 1.907 0.277 -0.933", "O 2.716 -0.156 1.400", "O 0.237 0.899 4.437", "O 2.117 1.800 2.947", "O -0.054 -1.850 -3.833", "O -0.423 -2.835 -1.304", "H -2.831 2.265 -2.431", "H -1.741 -1.664 -1.057", "H -0.279 -0.376 -2.948", "H 0.774 2.691 0.350", "H -2.027 0.569 2.187", "H 0.321 -0.045 4.645", "H 0.801 -2.338 -0.394", "H 1.097 0.350 -1.526", "H -0.418 0.952 3.687", "H 1.474 1.411 3.649", "H 2.475 0.995 2.424", "H 1.457 2.197 2.250", "H 0.802 -1.938 -4.284", "H -0.722 -2.056 -4.507", "H -0.241 -2.654 -2.258", "H -0.622 -3.782 -1.235"], "saddle 2": ["O -2.664 -2.254 0.036", "Si -1.095 -2.116 -0.376", "O -0.873 -3.272 -1.504", "O -0.061 -2.362 0.854", "O -0.920 -0.576 -0.976", "B 0.358 0.212 -1.353", "O 1.492 -0.678 -1.346", "O 0.184 0.835 -2.624", "O -1.081 1.367 1.747", "P 0.316 1.289 1.257", "O 1.009 -0.014 1.856", "O 1.138 2.532 1.746", "O 0.521 1.249 -0.279", "O 3.275 -0.334 0.594", "O 3.627 2.363 1.028", "O -3.404 0.155 1.184", "O -2.906 0.756 -1.308", "H -3.050 -1.502 0.544", "H 0.033 -3.507 -1.756", "H 0.304 -1.582 1.325", "H 1.665 -1.049 -2.222", "H -0.573 1.439 -2.642", "H -1.927 0.077 -1.190", "H 1.943 -0.179 1.501", "H 2.756 -0.534 -0.233", "H 3.663 1.403 0.801", "H 3.860 -1.090 0.755", "H 2.116 2.534 1.456", "H 3.822 2.831 0.202", "H -2.570 0.594 1.500", "H -4.109 0.397 1.803", "H -3.500 0.364 -1.970", "H -3.348 0.654 -0.413"], "intermediate 2": ["O -2.554 -2.171 0.344", "Si -1.210 -2.204 -0.543", "O -1.384 -3.243 -1.786", "O 0.112 -2.642 0.293", "O -0.944 -0.646 -1.124", "B 0.426 0.089 -1.529", "O 1.492 -0.845 -1.285", "O 0.354 0.491 -2.883", "O -1.341 1.790 1.089", "P 0.114 1.554 0.861", "O 0.595 0.352 1.757", "O 0.935 2.833 1.240", "O 0.506 1.249 -0.612", "O 2.996 -0.309 0.899", "O 3.482 2.405 1.048", "O -2.822 -0.268 2.152", "O -2.774 1.051 -1.098", "H -2.656 -1.473 1.059", "H -2.144 -3.156 -2.381", "H 0.927 -2.213 -0.041", "H 1.811 -1.256 -2.102", "H -0.316 1.172 -3.033", "H -1.773 0.007 -1.176", "H 1.530 0.035 1.559", "H 2.629 -0.587 0.024", "H 3.479 1.423 0.955", "H 3.512 -1.056 1.239", "H 1.948 2.731 1.150", "H 3.865 2.743 0.224", "H -2.274 0.489 1.832", "H -2.442 -0.511 3.010", "H -3.645 0.690 -0.871", "H -2.433 1.476 -0.272"], "saddle 3": ["O -3.034 -1.904 0.009", "Si -1.537 -1.988 -0.618", "O -1.637 -3.148 -1.762", "O -0.389 -2.409 0.464", "O -1.124 -0.518 -1.251", "B 0.616 0.358 -1.644", "O 1.494 -0.713 -1.539", "O 0.364 0.877 -2.899", "O -1.130 1.595 1.275", "P 0.296 1.322 0.969", "O 0.735 -0.065 1.584", "O 1.221 2.439 1.544", "O 0.624 1.286 -0.560", "O 3.085 -0.679 0.662", "O 3.716 1.965 1.140", "O -3.055 -0.196 2.077", "O -2.717 1.537 -0.993", "H -3.125 -1.302 0.799", "H -0.847 -3.369 -2.277", "H 0.015 -1.674 0.968", "H 1.598 -1.205 -2.367", "H -0.190 1.671 -2.878", "H -1.823 0.206 -1.247", "H 1.687 -0.342 1.361", "H 2.694 -0.830 -0.232", "H 3.671 1.006 0.918", "H 3.542 -1.496 0.915", "H 2.226 2.308 1.377", "H 4.060 2.400 0.343", "H -2.331 0.438 1.861", "H -2.784 -0.619 2.906", "H -3.638 1.326 -0.776", "H -2.282 1.723 -0.129"], "the products' complex": ["O 2.187 -0.006 -1.499", "Si 2.033 -1.463 -0.775", "O 3.360 -2.264 -1.318", "O 2.137 -1.435 0.850", "O 0.645 -2.205 -1.224", "B -1.710 -1.210 0.242", "O -2.640 -1.558 -0.691", "O -1.471 -1.949 1.351", "O -1.774 1.114 -2.073", "P -1.204 1.367 -0.642", "O 0.259 1.893 -0.856", "O -2.062 2.263 0.168", "O -0.987 -0.028 0.058", "O -0.766 2.026 2.690", "O -0.668 -0.910 -3.312", "O 0.351 -0.512 2.723", "O 1.380 2.834 1.221", "H 1.506 0.678 -1.328", "H 3.509 -3.169 -1.008", "H 1.443 -1.047 1.434", "H -3.103 -2.382 -0.476", "H -0.809 -1.513 1.947", "H -1.353 0.351 -2.591", "H 0.720 2.312 -0.026", "H 0.176 -1.829 -2.003", "H -1.156 2.432 3.478", "H -1.406 2.164 1.957", "H -0.037 -0.633 -3.997", "H -1.324 -1.457 -3.774", "H -0.040 0.395 2.759", "H 0.636 -0.720 3.625", "H 1.484 3.798 1.189", "H 0.682 2.663 1.901"], "saddle 4": ["O -1.296 -2.415 1.622", "Si -0.968 -2.533 0.028", "O -2.113 -3.568 -0.497", "O 0.530 -3.096 -0.293", "O -1.049 -1.056 -0.708", "B 0.338 0.198 -1.203", "O 1.478 -0.628 -1.203", "O -0.103 0.664 -2.419", "O -1.539 1.312 1.730", "P -0.099 1.137 1.432", "O 0.428 -0.211 2.070", "O 0.745 2.323 2.002", "O 0.246 1.098 -0.091", "O 2.839 -0.666 1.169", "O 3.291 1.985 1.755", "O -2.306 2.343 -2.260", "O -3.091 0.459 -0.359", "H -0.779 -1.720 2.077", "H -2.080 -3.877 -1.415", "H 1.146 -2.401 -0.604", "H 1.746 -0.879 -2.101", "H -0.848 1.302 -2.359", "H -1.917 -0.517 -0.622", "H 1.378 -0.461 1.823", "H 2.554 -0.742 0.228", "H 3.314 1.028 1.519", "H 3.339 -1.470 1.378", "H 1.760 2.242 1.892", "H 3.665 2.449 0.990", "H -2.805 2.469 -3.083", "H -2.165 3.237 -1.910", "H -2.951 1.153 -1.042", "H -2.688 0.841 0.456"], "intermediate 3": ["O 0.579 -2.452 -0.715", "Si -0.729 -2.241 0.253", "O -1.607 -3.601 -0.012", "O -0.270 -2.123 1.818", "O -1.621 -0.956 -0.187", "B -1.240 0.418 -0.287", "O -1.404 0.837 -1.759", "O -2.051 1.248 0.555", "O 1.254 1.303 2.158", "P 1.218 1.552 0.599", "O 2.646 1.126 0.096", "O 0.955 2.971 0.237", "O 0.232 0.523 -0.002", "O -0.572 3.267 -1.981", "O 0.182 -0.827 -3.003", "O 2.983 -1.503 0.219", "O -1.048 0.299 2.927", "H -0.230 -1.347 -3.710", "H -2.493 -3.656 0.375", "H -0.544 -1.314 2.308", "H -0.825 0.237 -2.339", "H -1.613 0.710 2.226", "H -1.869 2.194 0.455", "H 2.834 0.142 0.158", "H -1.116 1.807 -1.915", "H -0.002 3.277 -1.168", "H -1.275 3.915 -1.816", "H 0.395 0.954 2.552", "H 0.376 -1.473 -2.286", "H 3.744 -1.837 -0.284", "H 3.130 -1.804 1.132", "H -1.471 0.474 3.781", "H 1.450 -2.122 -0.385"]}, "run_times": ["search by a learned potential (OrbMol-v2) plus a model of solvation (33 atoms): 1,173 s on 32 vCPUs (AMD EPYC).", "convergence of saddles, with the descents to their ends, by B3LYP-D4 in C-PCM water, in PySCF, 8 runs (33 atoms): 541 to 5,924 s each on 16 vCPUs (AMD EPYC, Intel Xeon).", "relaxation of the lowest candidates by B3LYP-D4 in C-PCM water, in PySCF, 7 runs (33 atoms): 67 to 782 s each on 16 vCPUs (AMD EPYC, Intel Xeon).", "vibrations by B3LYP-D4 in C-PCM water, in PySCF, 9 runs (33 atoms): 1,195 to 1,539 s each on 32 vCPUs (AMD EPYC, Intel Xeon).", "def2-TZVPD single points in PySCF, in four functionals in SMD water, and in ωB97M-V also in C-PCM and a vacuum, 12 runs (33 atoms): 1,252 to 1,697 s each on 8 vCPUs (AMD EPYC, Intel Xeon).", "search by a learned potential (OrbMol-v2) plus a model of solvation, 3 runs (12 to 20 atoms): 113 to 636 s each on 16 vCPUs (AMD EPYC, Intel Xeon).", "relaxation of the lowest candidates by B3LYP-D4 in C-PCM water, in PySCF, 4 runs (8 to 13 atoms): 57 to 233 s each on 4 vCPUs (AMD EPYC).", "vibrations by B3LYP-D4 in C-PCM water, in PySCF, 2 runs (13 to 20 atoms): 165 to 343 s each on 16 vCPUs (AMD EPYC).", "relaxation of the lowest candidates by B3LYP-D4 in C-PCM water, in PySCF (20 atoms): 182 s on 8 vCPUs (AMD EPYC).", "search by a learned potential (OrbMol-v2) plus a model of solvation, 2 runs (8 to 9 atoms): 161 to 208 s each on 4 vCPUs (AMD EPYC).", "vibrations by B3LYP-D4 in C-PCM water, in PySCF, 3 runs (8 to 12 atoms): 62 to 234 s each on 4 vCPUs (AMD EPYC).", "def2-TZVPD single points in PySCF, in four functionals in SMD water, and in ωB97M-V also in C-PCM and a vacuum, 5 runs (8 to 20 atoms): 118 to 464 s each on 4 vCPUs (AMD EPYC, Intel Xeon)."]}